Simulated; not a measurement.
{"film": "amorphous In–Ga oxide (In:Ga = 1:1)", "defect": "none", "method": "Plane-wave PAW DFT in VASP 6.6.1, with the potentials In_d, Ga_d_GW, Zn, O and H, at 450 eV, in a periodic amorphous cell of about 72 metal atoms, made self-consistent at the one k-point (¼, ¼, ¼). Each run begins with a rough one in PBEsol, which in a charged cell gives a BRMIX warning, as it starts from neutral atoms. Every run is a single point at a structure that r²SCAN relaxed in our DFT code, in a cell that a learned potential had quenched. The O K edge is the absorption of X-rays by one O's 1s electron, in the dipole approximation, as the mean of three polarisations. The cell is made self-consistent, without spin, with a whole 1s electron or half of one taken from that O and from the cell, in the meta-GGA r²SCAN or LAK. With that density held, the empty levels are found at four special k-points. A line's energy is its level, plus the cost in total energy of the whole hole in the same functional, plus one constant for each method, which puts crystalline ZnO's highest peak at 537.6 eV, the median of seven published spectra, which span 1.1 eV. Lines are Gaussians, 1 eV wide at half height, and there are no vibrations or excitations of a second electron. Everything is for 528 to 548 eV. The edge is where the cross-section first reaches 0.25 Mb, the mean energy is weighted by it, and a peak is a maximum that stands out by 3% of the highest. An initial-state shift is the depth of r²SCAN's 1s level with no hole, less the mean in the perfect cell. The O were drawn at random. In, Ga and Zn count as bonded to O within 2.65, 2.35 and 2.5 Å, and to H within 2.45, 2.2 and 2.25, and H to O within 1.3.", "film's_making": "The film is modelled by 8 cubic, periodic and stoichiometric cells of 180 atoms, with no surface and no hydrogen of their own. A learned potential cooled each from a melt, at 10 K/ps from 1,900 to 700 K, at no pressure. r²SCAN relaxed the cells to zero pressure, though a cube keeps a shear stress of about 1 GPa, and aged them: it put a vacancy (neutral, and +2) or a proton at each O, or a hydride beside each metal atom, relaxed, undid that and relaxed again, and kept any form that was over 0.04 eV lower with no O–O or metal–metal bond. A wider search can still find lower ones. A sputtered or ALD film isn't made so, and its structure may differ.", "known_errors": "At three sites in r²SCAN with a whole hole, a 3×3×3 mesh in place of the four k-points changed the cross-section by 1% on average, and moved the edge and peaks by at most 0.1 eV, though a faint peak can come or go. No larger cell was tried, and no second code has repeated a spectrum.", "lab_check": "Six measured peaks of crystalline β-Ga₂O₃, In₂O₃ and Mg(OH)₂ were compared with our nearest ones. On the scale that we had fixed beforehand, from the highest peaks of ZnO and MgO, r²SCAN's with a whole hole were 1.0 eV off on average, or 30% of the peaks' spacing, which misses our bar of 15%. That matched different peaks of MgO, so after seeing the spectra we set the scale here on ZnO alone. On it the miss is 0.5 eV (15%) with a whole hole in either functional, which is no fresh test. Half a hole does as well on the oxides, but gives no separate first peak in the hydroxide. The heights weren't checked, and we found no measured spectrum of a film like these or of a defect.", "series": "O K edges: perfect cells of amorphous In–Ga oxide (In:Ga = 1:1)", "cell": {"name": "cell 7", "atoms": "In36 Ga36 O108", "side_Å": 13.26, "film's_density_g/cm³": 6.02}, "atoms": [{"O": "atom 168", "neighbours_(and_how_many_O_each_metal_has)": "Ga at 1.91 Å (4 O), Ga at 1.97 Å (5 O), In at 2.11 Å (5 O)", "initial-state_shift_in_r²SCAN_eV": -0.33, "cross-section_in_Mb_at_every_0.5_eV_from_528_eV": {"r²SCAN, whole hole": "0.00 0.00 0.00 0.00 0.00 0.02 0.06 0.13 0.29 0.60 1.05 1.19 0.96 0.72 0.66 0.63 0.57 0.50 0.51 0.58 0.67 0.72 0.73 0.69 0.69 0.74 0.76 0.64 0.50 0.39 0.34 0.36 0.41 0.43 0.42 0.40 0.40 0.40 0.35 0.32 0.33"}, "peaks_in_eV_(and_Mb)": {"r²SCAN, whole hole": "533.4 (1.20), 538.8 (0.73), 540.8 (0.76), 544.5 (0.43)", "r²SCAN, half a hole": "533.8 (1.09), 538.7 (0.78), 541.0 (1.04), 545.8 (0.51)", "LAK, whole hole": "533.3 (1.21), 538.6 (0.70), 540.9 (0.74), 544.5 (0.42)"}, "edge_eV": {"r²SCAN, whole hole": 531.91, "r²SCAN, half a hole": 531.9, "LAK, whole hole": 531.89}, "mean_energy_eV": {"r²SCAN, whole hole": 538.7, "r²SCAN, half a hole": 538.98, "LAK, whole hole": 538.7}}, {"O": "atom 152", "neighbours_(and_how_many_O_each_metal_has)": "Ga at 1.87 Å (4 O), Ga at 1.92 Å (5 O), Ga at 2.01 Å (5 O)", "initial-state_shift_in_r²SCAN_eV": 0.34, "cross-section_in_Mb_at_every_0.5_eV_from_528_eV": {"r²SCAN, whole hole": "0.00 0.00 0.00 0.00 0.00 0.00 0.00 0.02 0.06 0.14 0.28 0.47 0.80 1.19 1.28 1.16 1.16 1.06 0.81 0.71 0.78 0.82 0.75 0.69 0.64 0.49 0.43 0.50 0.53 0.49 0.43 0.41 0.37 0.32 0.27 0.27 0.27 0.25 0.28 0.30 0.30"}, "peaks_in_eV_(and_Mb)": {"r²SCAN, whole hole": "534.8 (1.29), 538.4 (0.82), 542.0 (0.53)", "r²SCAN, half a hole": "536.2 (1.22), 538.1 (1.04), 539.6 (1.03)", "LAK, whole hole": "534.8 (1.25), 538.3 (0.77), 541.9 (0.53)"}, "edge_eV": {"r²SCAN, whole hole": 532.9, "r²SCAN, half a hole": 533.07, "LAK, whole hole": 532.86}, "mean_energy_eV": {"r²SCAN, whole hole": 538.65, "r²SCAN, half a hole": 539.1, "LAK, whole hole": 538.62}}, {"O": "atom 98", "neighbours_(and_how_many_O_each_metal_has)": "Ga at 1.86 Å (4 O), Ga at 1.90 Å (5 O), In at 2.10 Å (6 O)", "initial-state_shift_in_r²SCAN_eV": -0.37, "cross-section_in_Mb_at_every_0.5_eV_from_528_eV": {"r²SCAN, whole hole": "0.00 0.00 0.00 0.00 0.00 0.01 0.02 0.06 0.14 0.26 0.45 0.72 0.98 1.00 0.78 0.65 0.55 0.49 0.57 0.76 0.99 1.13 1.08 0.92 0.80 0.73 0.72 0.66 0.52 0.42 0.37 0.37 0.39 0.39 0.37 0.33 0.29 0.27 0.28 0.33 0.34"}, "peaks_in_eV_(and_Mb)": {"r²SCAN, whole hole": "534.3 (1.03), 538.6 (1.14)", "r²SCAN, half a hole": "534.5 (0.92), 539.0 (1.34)", "LAK, whole hole": "534.3 (1.00), 538.6 (1.07)"}, "edge_eV": {"r²SCAN, whole hole": 532.48, "r²SCAN, half a hole": 532.5, "LAK, whole hole": 532.5}, "mean_energy_eV": {"r²SCAN, whole hole": 538.97, "r²SCAN, half a hole": 539.42, "LAK, whole hole": 538.97}}, {"O": "atom 147", "neighbours_(and_how_many_O_each_metal_has)": "Ga at 1.88 Å (4 O), In at 2.05 Å (4 O), In at 2.13 Å (5 O)", "initial-state_shift_in_r²SCAN_eV": 0.53, "cross-section_in_Mb_at_every_0.5_eV_from_528_eV": {"r²SCAN, whole hole": "0.00 0.00 0.00 0.00 0.00 0.02 0.10 0.21 0.30 0.53 0.96 1.27 1.14 0.82 0.60 0.52 0.52 0.51 0.55 0.68 0.77 0.77 0.71 0.61 0.59 0.57 0.51 0.47 0.45 0.44 0.41 0.38 0.36 0.34 0.32 0.29 0.28 0.28 0.30 0.31 0.32"}, "peaks_in_eV_(and_Mb)": {"r²SCAN, whole hole": "533.6 (1.28), 538.2 (0.78)", "r²SCAN, half a hole": "534.2 (1.12), 538.7 (0.94)", "LAK, whole hole": "533.5 (1.26), 538.3 (0.74)"}, "edge_eV": {"r²SCAN, whole hole": 531.76, "r²SCAN, half a hole": 531.6, "LAK, whole hole": 531.81}, "mean_energy_eV": {"r²SCAN, whole hole": 538.32, "r²SCAN, half a hole": 538.58, "LAK, whole hole": 538.26}}, {"O": "atom 103", "neighbours_(and_how_many_O_each_metal_has)": "Ga at 1.82 Å (4 O), In at 2.07 Å (5 O), In at 2.09 Å (6 O)", "initial-state_shift_in_r²SCAN_eV": -0.03, "cross-section_in_Mb_at_every_0.5_eV_from_528_eV": {"r²SCAN, whole hole": "0.00 0.00 0.00 0.00 0.00 0.00 0.02 0.07 0.20 0.46 0.83 0.95 0.83 0.69 0.59 0.60 0.66 0.74 0.81 0.81 0.81 0.83 0.83 0.75 0.71 0.66 0.60 0.55 0.49 0.40 0.32 0.27 0.27 0.30 0.33 0.32 0.30 0.32 0.36 0.37 0.35"}, "peaks_in_eV_(and_Mb)": {"r²SCAN, whole hole": "533.4 (0.95), 538.7 (0.84), 545.1 (0.33)", "r²SCAN, half a hole": "533.7 (0.87), 538.3 (0.97), 544.7 (0.39), 547.0 (0.41)", "LAK, whole hole": "533.3 (0.93), 538.7 (0.80), 547.4 (0.37)"}, "edge_eV": {"r²SCAN, whole hole": 532.13, "r²SCAN, half a hole": 532.05, "LAK, whole hole": 532.1}, "mean_energy_eV": {"r²SCAN, whole hole": 538.69, "r²SCAN, half a hole": 539.02, "LAK, whole hole": 538.67}}, {"O": "atom 160", "neighbours_(and_how_many_O_each_metal_has)": "In at 2.07 Å (6 O), In at 2.16 Å (6 O), In at 2.19 Å (5 O), In at 2.21 Å (5 O)", "initial-state_shift_in_r²SCAN_eV": 0.33, "cross-section_in_Mb_at_every_0.5_eV_from_528_eV": {"r²SCAN, whole hole": "0.00 0.00 0.00 0.00 0.00 0.01 0.03 0.11 0.27 0.56 0.95 1.16 1.10 0.88 0.63 0.50 0.48 0.53 0.61 0.68 0.73 0.80 0.82 0.79 0.79 0.72 0.59 0.53 0.49 0.39 0.33 0.29 0.25 0.24 0.24 0.21 0.19 0.20 0.24 0.26 0.28"}, "peaks_in_eV_(and_Mb)": {"r²SCAN, whole hole": "533.6 (1.17), 538.8 (0.83)", "r²SCAN, half a hole": "533.9 (1.20), 539.8 (1.05)", "LAK, whole hole": "533.6 (1.10), 538.9 (0.76)"}, "edge_eV": {"r²SCAN, whole hole": 531.94, "r²SCAN, half a hole": 531.85, "LAK, whole hole": 531.87}, "mean_energy_eV": {"r²SCAN, whole hole": 538.17, "r²SCAN, half a hole": 538.41, "LAK, whole hole": 538.16}}, {"O": "atom 96", "neighbours_(and_how_many_O_each_metal_has)": "Ga at 2.00 Å (5 O), In at 2.09 Å (5 O), In at 2.13 Å (6 O)", "initial-state_shift_in_r²SCAN_eV": -0.32, "cross-section_in_Mb_at_every_0.5_eV_from_528_eV": {"r²SCAN, whole hole": "0.00 0.00 0.00 0.00 0.01 0.03 0.08 0.20 0.40 0.55 0.70 0.83 0.88 0.97 1.01 0.92 0.72 0.57 0.57 0.67 0.74 0.71 0.63 0.56 0.53 0.53 0.52 0.48 0.43 0.39 0.35 0.35 0.36 0.35 0.34 0.33 0.34 0.36 0.36 0.35 0.35"}, "peaks_in_eV_(and_Mb)": {"r²SCAN, whole hole": "534.9 (1.01), 538.1 (0.75)", "r²SCAN, half a hole": "533.4 (0.79), 535.2 (1.23), 538.1 (0.94)", "LAK, whole hole": "534.9 (1.02), 538.1 (0.70)"}, "edge_eV": {"r²SCAN, whole hole": 531.63, "r²SCAN, half a hole": 531.5, "LAK, whole hole": 531.58}, "mean_energy_eV": {"r²SCAN, whole hole": 538.43, "r²SCAN, half a hole": 538.63, "LAK, whole hole": 538.41}}, {"O": "atom 101", "neighbours_(and_how_many_O_each_metal_has)": "Ga at 1.87 Å (5 O), In at 2.13 Å (6 O), In at 2.20 Å (6 O), In at 2.31 Å (6 O)", "initial-state_shift_in_r²SCAN_eV": -0.03, "cross-section_in_Mb_at_every_0.5_eV_from_528_eV": {"r²SCAN, whole hole": "0.00 0.00 0.00 0.00 0.00 0.00 0.02 0.08 0.19 0.42 0.76 1.21 1.34 1.01 0.69 0.53 0.57 0.57 0.54 0.60 0.64 0.58 0.56 0.62 0.69 0.67 0.62 0.58 0.55 0.50 0.45 0.43 0.44 0.44 0.42 0.39 0.35 0.36 0.36 0.35 0.34"}, "peaks_in_eV_(and_Mb)": {"r²SCAN, whole hole": "533.8 (1.37), 536.2 (0.59), 537.9 (0.64), 540.1 (0.69)", "r²SCAN, half a hole": "534.0 (1.35), 537.5 (0.73), 540.1 (0.77)", "LAK, whole hole": "533.7 (1.30), 537.8 (0.61), 540.2 (0.65)"}, "edge_eV": {"r²SCAN, whole hole": 532.16, "r²SCAN, half a hole": 532.09, "LAK, whole hole": 532.1}, "mean_energy_eV": {"r²SCAN, whole hole": 538.8, "r²SCAN, half a hole": 539.01, "LAK, whole hole": 538.77}}], "mean_spectrum_of_those_atoms": {"cross-section_in_Mb_at_every_0.5_eV_from_528_eV": {"r²SCAN, whole hole": "0.00 0.00 0.00 0.00 0.00 0.01 0.04 0.11 0.23 0.44 0.75 0.97 1.01 0.91 0.78 0.69 0.65 0.62 0.62 0.69 0.77 0.80 0.76 0.71 0.68 0.64 0.59 0.55 0.50 0.43 0.38 0.36 0.35 0.35 0.34 0.32 0.30 0.31 0.32 0.32 0.33", "r²SCAN, half a hole": "0.00 0.00 0.00 0.00 0.01 0.03 0.07 0.14 0.25 0.42 0.66 0.87 0.97 0.96 0.90 0.81 0.72 0.69 0.72 0.79 0.86 0.91 0.91 0.90 0.88 0.82 0.79 0.75 0.65 0.55 0.48 0.46 0.45 0.43 0.40 0.37 0.36 0.37 0.37 0.36 0.36", "LAK, whole hole": "0.00 0.00 0.00 0.00 0.00 0.01 0.05 0.12 0.24 0.46 0.76 0.96 0.97 0.88 0.77 0.68 0.64 0.60 0.60 0.66 0.73 0.75 0.72 0.67 0.65 0.61 0.57 0.54 0.49 0.43 0.38 0.35 0.35 0.34 0.33 0.31 0.30 0.30 0.31 0.32 0.32"}, "peaks_in_eV_(and_Mb)": {"r²SCAN, whole hole": "533.8 (1.01), 538.5 (0.80)", "r²SCAN, half a hole": "534.2 (0.98), 538.7 (0.91)", "LAK, whole hole": "533.7 (0.98), 538.5 (0.75)"}, "edge_eV": {"r²SCAN, whole hole": 532.06, "r²SCAN, half a hole": 531.99, "LAK, whole hole": 532.03}, "mean_energy_eV": {"r²SCAN, whole hole": 538.6, "r²SCAN, half a hole": 538.9, "LAK, whole hole": 538.57}}, "run_times": ["r²SCAN ground state, with core levels and field gradients, in VASP (180 atoms): 663 s on 16 vCPUs (AMD EPYC).", "r²SCAN single point with a core hole, and its absorption at that density, in VASP, 8 runs (180 atoms): 1,577 to 3,575 s each on 16 vCPUs (AMD EPYC, Intel Xeon).", "r²SCAN single point with half a core hole, and its absorption at that density, in VASP, 8 runs (180 atoms): 1,763 to 3,462 s each on 16 vCPUs (AMD EPYC, Intel Xeon).", "LAK single point with a core hole, and its absorption at that density, in VASP, 8 runs (180 atoms): 1,912 to 3,518 s each on 16 vCPUs (AMD EPYC, Intel Xeon).", "LAK ground state, with core levels and field gradients, in VASP (180 atoms): 903 s on 16 vCPUs (AMD EPYC)."]}